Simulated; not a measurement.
{"formula": "Fe2VS4", "space_group": "Cm", "property": "orbital make-up of the electronic states", "method": {"name": "r²SCAN, with Löwdin's projections of the states", "program": "our DFT code", "known_error": "In our tests on 61 crystals, our DFT code and VASP agreed within 0.05 eV on a centre and 1 point on a share nine times in ten, but another choice of orbitals often changes a share by 10 to 60% of itself, and typically moves a centre by 0.1 eV, or by 0.3 for an early metal's d and 0.7 for a metal's p."}, "notes": ["Our DFT code projects the states on free atoms' orbitals, made orthogonal by Löwdin's method, and our own script averages over energy, so counts and shares are approximate.", "A shell's centre is the mean energy of the middle 80% of its filled states, over all its element's atoms, and its marks are the means around their 10% and 90% points. Its count includes its share of the bonds, so a formally empty shell has one too.", "Energies are from the valence-band top, and states are counted down to −12 eV, or −17 for V 3d and S 3p. A shell may have gaps between its marks, so its centre is a mean and needn't be a level. Weight in a distant band can pull a mark far out, and the centre too.", "The shares of the highest filled and the lowest empty state are means over any states that are degenerate with them. Those within 0.3 eV can differ, since a flatter band nearby can outweigh that state.", "The rest of the states lies in shells that aren't named, such as most elements' outer s, or in no orbital, as between the atoms. Most metals' empty p shells aren't projected on, so their neighbours' counts and shares take in part of that weight.", "The remaining notes are on the crystal's structure and ground state.", "r²SCAN's large moments can open a gap in a chalcogenide or pnictide of Fe, Co or Ni that is really a metal, as FeSe is, though a real gap may also be over twice as wide.", "r²SCAN can choose the wrong magnetic order, or give one to a crystal that really has none."], "caution": "The crystal's structure or ground state is in some doubt; see the notes after the results.", "values": {"filled_shells": {"Fe 3d": {"electrons_per_atom": 6.2, "centre_eV": -4.03, "lower_mark_eV": -5.7, "upper_mark_eV": -1.0}, "V 3d": {"electrons_per_atom": 3.7, "centre_eV": -2.12, "lower_mark_eV": -6.0, "upper_mark_eV": -0.3}, "S 3p": {"electrons_per_atom": 4.8, "centre_eV": -3.7, "lower_mark_eV": -6.0, "upper_mark_eV": -1.2}}, "shares_within_0.3_eV_of_the_valence_band_top_percent": {"V 3d": 40, "Fe 3d": 29, "S 3p": 29, "the rest": 3}, "shares_within_0.3_eV_of_the_conduction_band_bottom_percent": {"Fe 3d": 74, "V 3d": 13, "S 3p": 8, "the rest": 4}, "shares_of_the_highest_filled_state_percent": {"Fe 3d": 41, "V 3d": 31, "S 3p": 25, "the rest": 3}, "shares_of_the_lowest_empty_state_percent": {"Fe 3d": 87, "S 3p": 5, "V 3d": 3, "the rest": 6}}, "structure": {"cell": {"a": 12.536, "b": 3.454, "c": 5.974, "beta": 116.49}, "sites": [["Fe", "2a", 0, 0, 0], ["Fe", "2a", 0.2631, 0, 0.3152], ["V", "2a", 0.5137, 0, 0.5993], ["S", "2a", 0.1422, 0, 0.8535], ["S", "2a", 0.3743, 0, 0.7607], ["S", "2a", 0.6235, 0, 0.3295], ["S", "2a", 0.8946, 0, 0.2851]], "relaxed_in": "r²SCAN", "starting_structure": "a calculated one from the Alexandria database"}, "ground_state": {"method": "r²SCAN", "program": "our DFT code", "energy_above_hull_meV_per_atom": 47, "magnetic_order": "antiferromagnetic"}, "notes_on_the_results": {"notes": ["The remaining notes are on the crystal's structure and ground state.", "Against the structure on which the magnetic orders were first compared, the lowest one's relaxation strains the crystal by up to 1.9% and shifts atoms by up to 0.10 Å."]}, "run_times": {"this_property": ["Our DFT code, r²SCAN single point with density of states (14 atoms, 9×9×9 k-mesh, 17×17×17 k-mesh for the density of states, spin-polarised): 6.4 min on 16 vCPUs (AMD EPYC)."]}}